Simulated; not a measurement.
{"formula": "Sr3Ag2Al4", "space_group": "C2/m", "property": "electric field gradients and quadrupole couplings", "method": {"name": "r²SCAN", "program": "dft", "known_error": "In our tests on 74 crystals, 83 quadrupole couplings of various elements lay typically 10% from the measured ones, and within 25% four times in five, though small ones can be far off."}, "notes": ["The gradients are for atoms at rest. Vzz is the tensor's principal value of largest size. A coupling is the size of eQVzz/h, for the isotope's tabulated quadrupole moment Q (Stone, IAEA, INDC(NDS)-0833, 2021). A site's number counts its element's sites in the structure's order."], "caution": "Some of these results are doubtful; see the notes after them.", "structure": {"cell": {"a": 11.833, "b": 4.399, "c": 9.96, "beta": 110.79}, "sites": [["Sr", "2a", 0, 0, 0], ["Sr", "4i", 0.4033, 0, 0.3071], ["Ag", "4i", 0.3204, 0, 0.7082], ["Al", "4i", 0.1658, 0, 0.438], ["Al", "4i", 0.271, 0, 0.9442]], "relaxed_in": "r²SCAN", "starting_structure": "a calculated one from the Alexandria database"}, "values": {"sites": {"Sr1": {"Vzz_1e21_V_per_m2": 4.97, "asymmetry": 0.6, "isotope": "87Sr", "quadrupole_coupling_size_MHz": 36.6, "highest_NQR_line_MHz": 5.93}, "Sr2": {"Vzz_1e21_V_per_m2": 2.19, "asymmetry": 0.38, "isotope": "87Sr", "quadrupole_coupling_size_MHz": 16.2, "highest_NQR_line_MHz": 2.67}, "Ag": {"Vzz_1e21_V_per_m2": 7.53, "asymmetry": 0.96}, "Al1": {"Vzz_1e21_V_per_m2": 1.54, "asymmetry": 0.34, "Vzz_axis": "at 82° to its shortest bond (to Ag)", "isotope": "27Al", "quadrupole_coupling_size_MHz": 5.47, "highest_NQR_line_MHz": 1.61}, "Al2": {"Vzz_1e21_V_per_m2": 1.37, "asymmetry": 0.73, "Vzz_axis": "at 89° to its shortest bond (to Al)", "isotope": "27Al", "quadrupole_coupling_size_MHz": 4.84, "highest_NQR_line_MHz": 1.34}}}, "ground_state": {"method": "r²SCAN", "program": "dft", "energy_above_hull_meV_per_atom": 52, "magnetic_order": "none"}, "notes_on_the_results": {"notes": ["By Löwdin's projections, Al1's p orbital along the axis of Vzz holds 0.76 electrons, and the two across it 0.82 each on average; Al2's p orbital along the axis of Vzz holds 0.85 electrons, and the two across it 0.81 each on average. These counts move charge from anions to cations, so they compare only between sites with like neighbours, and to about 0.03 electron. In our tests an imbalance of under 0.2 electron followed the gradient poorly.", "At Sr1, Sr2 and Ag, a coarser mesh of k-points may change the gradient by up to a quarter, or by 0.04 × 10²¹ V/m² where it is small.", "Where the asymmetry is near 1, Vzz's sign and axis say little."]}, "run_times": {"this_property": ["r²SCAN single point with electric field gradients, 2 runs (9 atoms): 11 s (735 k-points) and 25 s (1,920 k-points) on 16 vCPUs (AMD EPYC).", "r²SCAN single point (9 atoms, 400 k-points): 15 s on 16 vCPUs (AMD EPYC).", "Together these used 14 vCPU-minutes."]}}